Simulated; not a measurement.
{"property": "capture of carriers at a defect's level", "host": "zinc-blende GaP", "formula": "GaP", "space_group": "F-43m", "defect": "O on a site of P", "symbol": "O_P", "level": "(0/-1)", "series": ["Capture at the levels of O_P in zinc-blende GaP", "Capture at the (0/-1) level of O_P in zinc-blende GaP, alone and with a neighbouring defect", "Capture at the (0/-1) level of defects on a site of P in zinc-blende GaP", "Capture at the (0/-1) level of O on an anion's site, in several hosts"], "method": "Every value is calculated by DFT, and not measured, in our plane-wave PAW DFT code. Each is under its method's name: the screened hybrid HSE06; DD-r²SCAN, which is r²SCAN with a share of 1/ε∞ = 0.107 of unscreened exact exchange; the middle-range hybrid HISS; or plain r²SCAN, whose gap is too narrow. The cell has 216 sites, on r²SCAN's lattice, with one mean-value k-point and smooth cutoffs centred on 510 eV (HSE06 and HISS) and 540 eV (DD-r²SCAN and r²SCAN). Each charge's start came from a search of many sites, shapes and spins in r²SCAN and HSE06, on an earlier build. HSE06 relaxed those starts. To find two states that a downhill path joins, one charge's structure is then given the other charge and relaxed. Each method relaxed both states at those spins, and followed each along the line through the minima, with closed shells kept unpolarised. Lower electronic states were searched for at both minima's structures, and not at the other points. The points take a looser SCF tolerance than the default, which moved a test's energy by under 0.2 meV. Where the carrier leaves its orbital on the defect, the difference of the two curves is extended as a straight line. Levels have Kumagai and Oba's correction (Phys. Rev. B 89, 195205), and count from that method's own band edges. The ions beyond the cell are added, as a second vibration that a point charge displaces, to the relaxation energies, Huang–Rhys factors, light, barriers and cross-sections. Cross-sections follow Alkauskas, Yan and Van de Walle (Phys. Rev. B 90, 075202), on each method's anharmonic curves. All take HSE06's electron–phonon coupling with the bands within 26 meV of the edge, uncorrected for the cell's charge, and a point charge's Sommerfeld factor at HSE06's harmonic mean mass. That analysis is by our own code. There is no spin–orbit coupling, dispersion term, vibrational entropy or narrowing of the gap by vibrations.", "lab_check": {"result": "This kind missed most of the marks that were set before it was compared with measurements. Only its levels passed. The figures are HSE06's, mostly for Si, Ge and GaN, and no gate oxide or silicon nitride was checked.", "levels": "Passed in HSE06 and DD-r²SCAN, and missed in the other two. 55 of 57 were found, and missed by 0.13 eV on average (10% of the gap), and by up to 0.67. DD-r²SCAN's missed by 0.13, HISS's by 0.18 and r²SCAN's by 0.28. Differences within a host missed by 0.14 eV, which is 90% of their mean size, though those over 0.2 eV had the right sign in 93% of pairs. The only three in oxides (Ga₂O₃ and ZnO) were all about 0.4 eV too shallow (34 to 71% of their depth). HSE06's gaps of GaN and AlN are 8% too narrow, and the other hybrids' 5 to 16% too wide. Oxides' gaps may be further off.", "relaxation_energies": "Missed. 20 were too large by 0.17 eV on average (53% of the measured mean), as an offset and not a factor, and the other hybrids' were larger still. In GaN about 0.07 eV of that comes from how the measured ones are defined. Changes within a host were good to 28%, and those over 0.1 eV had the right sign in 96% of pairs. Ten phonon energies were 37% too low, largely as they leave out the ions beyond the cell.", "light": "Missed. All 16 energies were too low, by 0.45 eV on average (17%; DD-r²SCAN's missed by 12% and HISS's by 11%) and by up to 1.3 in ZnO, though changes over 0.2 eV within a host all had the right sign. Ten widths in GaN were within 11% on average, but their order was unreliable.", "cross_sections": "Missed badly. 30 of 44 got a value. The 16 that release under three times their relaxation energy were off by a median factor of 10, and by up to 10⁵. The other 14 were off by a median factor of about 6,000, and by up to 10¹⁰ or more, nearly all too low, as were all 7 at attractive centres.", "barriers": "Missed. The cross-sections' own had a value for only 11, which missed by 0.02 eV on average, or as much as their size. Of the 16 classical barriers on the curves, 8 were under 0.1 eV, and the rest were 0.12 to 2.3 eV. So a high barrier or a small cross-section here doesn't show that the real capture is slow."}, "known_error": "A random sample, of 69 levels of 25 defects, was repeated in HSE06 in a cell about twice as large, at one k-point. In gaps over 2 eV the levels moved by 0.3% of the gap on average, the relaxation energies by 1.5% of their mean and the barriers by 5% of theirs. In narrower gaps those were 1.3%, 7% and 27%, the last mostly in a few cases. Cross-sections typically moved under twofold, but at worst by over 10⁵ (in Ge). By the later, fuller set of those repeats, about one in nine distances between the minima, and one in seven Huang–Rhys factors, moved by 10% or more. Searching 26 crossings in all coordinates changed their barriers by about 20% of their mean, and lowered 5 by over 0.1 eV. In a small cell, VASP's HSE06 repeated 172 sums of the two relaxation energies to 0.3% of their mean in the wider gaps, and to 0.5% in the narrower. In one more it ended in another electronic state, and was 55% higher. A barrier that rests on an extended curve is rough. Searching 61 defects again, with three times the random moves, found a lower state at 7 of their 183 stable charges (4%).", "definitions": "Q is the mass-weighted distance along the straight line from the higher charge's minimum (x = 0) to the lower's (x = 1). A charge's relaxation energy is its energy at the other's structure above its own minimum. Its phonon energy is from the cell's curvature along Q about that minimum, and its Huang–Rhys factor counts the phonons in its relaxation. A barrier on the curves is the least classical energy at which the two states meet, with the carrier at its band's edge. Tunnelling or a crossing off the line can make a real activation energy far lower, and a repulsive centre's field adds to it. Marcus's is (released − λ)²/4λ, for the mean relaxation energy λ, where the two are within twofold. A capture is inverted if it releases more than the final charge's relaxation energy. Light's energies are vertical ones, between the level and that band's edge. They're given where they lie in the gap and both charges keep the carrier on the defect, and don't show that it glows. A width is at half height, for a Gaussian. It takes one vibration along the line for all those in the cell, and so is narrower than they would give wherever soft and stiff ones both take part. A cross-section is for direct capture by many phonons alone, into one final structure, and is the coefficient over √(3kT/m), with the density-of-states mass. It leaves out capture through excited or hydrogen-like states, other vibrations, Auger capture and light, so a real one can be far larger. The carrier is taken to be in its band, though many oxides trap holes by themselves. A host's atom between the sites, with an empty site beside it, has sometimes just swung aside by about 1 Å, with its bonds whole. A small v is a vacancy.", "notes_with_values_in_HSE06_unless_they_name_another_method": ["Some of these results are doubtful; see the notes after them."], "band_gap_eV": {"HSE06": 2.26, "DD-r²SCAN": 2.35, "HISS": 2.54, "r²SCAN": 1.85}, "level_above_valence_band_eV": {"HSE06": 1.48, "DD-r²SCAN": 1.52, "HISS": 1.79, "r²SCAN": 1.21}, "distance_between_the_minima_u½Å": {"HSE06": 8.33, "DD-r²SCAN": 8.55, "HISS": 9.04, "r²SCAN": 8.33}, "longest_move_of_an_atom_Å": {"HSE06": 0.71, "DD-r²SCAN": 0.75, "HISS": 0.87, "r²SCAN": 0.71}, "part_of_each_relaxation_energy_from_ions_beyond_the_cell_eV": 0.02, "states": [{"charge": 0, "net_spin_μB": 1, "structure_in_HSE06": "One O lies 0.55 Å from a 4-fold site of P, with 3 Ga at 1.99 Å.", "relaxation_energy_eV": {"HSE06": 1.03, "DD-r²SCAN": 1.06, "HISS": 1.31, "r²SCAN": 0.95}, "phonon_energy_meV": {"HSE06": 14, "DD-r²SCAN": 14, "HISS": 16, "r²SCAN": 14}, "Huang_Rhys_factor": {"HSE06": 74.0, "DD-r²SCAN": 72.0, "HISS": 79.0, "r²SCAN": 67.0}}, {"charge": -1, "net_spin_μB": 0, "structure_in_HSE06": "One O lies 0.81 Å from a 4-fold site of P, with 3 Ga at 1.91 to 2.08 Å. Of the host's other atoms, these have drawn together: Ga–Ga from 3.86 to 2.66 Å.", "relaxation_energy_eV": {"HSE06": 0.46, "DD-r²SCAN": 0.47, "HISS": 0.5, "r²SCAN": 0.4}, "phonon_energy_meV": {"HSE06": 17, "DD-r²SCAN": 18, "HISS": 20, "r²SCAN": 17}, "Huang_Rhys_factor": {"HSE06": 26.0, "DD-r²SCAN": 25.0, "HISS": 25.0, "r²SCAN": 23.0}}], "electron_capture": {"reaction": "O_P(0) + e⁻ → O_P(-1)", "centre": "neutral", "energy_released_eV": {"HSE06": 0.78, "DD-r²SCAN": 0.84, "HISS": 0.76, "r²SCAN": 0.64}, "barrier_on_the_curves_eV": {"HSE06": "not found, as the level stops moving", "DD-r²SCAN": "not found, as the level stops moving", "HISS": "not found, as the level stops moving", "r²SCAN": "not found, as the level stops moving"}, "emitted_light_eV": {"HSE06": 0.32, "DD-r²SCAN": 0.37, "HISS": 0.25, "r²SCAN": 0.24}, "absorbed_light_that_frees_the_carrier_eV": {"HSE06": 1.81, "DD-r²SCAN": 1.9, "HISS": 2.07, "r²SCAN": 1.59}, "no_cross_section": "The curves give none."}, "hole_capture": {"reaction": "O_P(-1) + h⁺ → O_P(0)", "centre": "attractive", "energy_released_eV": {"HSE06": 1.48, "DD-r²SCAN": 1.52, "HISS": 1.79, "r²SCAN": 1.21}, "barrier_rests_on_an_extended_curve_in": "HSE06, DD-r²SCAN, HISS and r²SCAN", "barrier_on_the_curves_eV": {"r²SCAN": 0.06}, "emitted_light_eV": {"HSE06": 0.45, "DD-r²SCAN": 0.45, "HISS": 0.47, "r²SCAN": 0.26}, "its_width_at_0_K_eV": {"HSE06": 0.22, "DD-r²SCAN": 0.21, "HISS": 0.22, "r²SCAN": 0.18}, "absorbed_light_that_frees_the_carrier_eV": {"HSE06": 1.94, "DD-r²SCAN": 1.98, "HISS": 2.29, "r²SCAN": 1.6}, "doubts_on_the_cross_section": "An attractive centre often captures much faster through its hydrogen-like states.", "direct_multiphonon_cross_section_at_300_K_cm²": {"HSE06": 5.8e-16, "DD-r²SCAN": 3.2e-16, "HISS": 3.9e-16, "r²SCAN": 7.9e-15}, "its_range_among_the_hybrids_in_decades": 0.3, "in_HSE06": {"coupling_eV_per_u½Å": 0.0037, "coupling_taken_at": "O_P(0)", "Sommerfeld_factor_at_300_K": 6.8, "coefficient_at_300_K_cm³_per_s": 8.3e-09, "cross_section_cm²": {"150 K": 1.4e-16, "450 K": 1.2e-15}, "its_activation_energy_near_300_K_eV": 0.05}}, "agreement_between_methods": {"the_level_lies": {"in the gap's upper half": "HSE06, DD-r²SCAN, HISS and r²SCAN"}, "the_electron's_capture_is": {"inverted": "HSE06, DD-r²SCAN, HISS and r²SCAN"}, "the_hole's_capture_is": {"inverted": "HSE06, DD-r²SCAN, HISS and r²SCAN"}, "range_of_λ_among_the_hybrids_as_percent_of_its_mean": 20}, "atoms_in_HSE06": {"orbital_that_takes_the_carrier": "By Löwdin's projections at x = 0.5 and one k-point, which can make like atoms differ, it has 33% on Ga4 (mostly p), 11% on Ga2 (mostly p) and 9% on O1 (mostly p), and 9% on the half of the atoms that is furthest from the defect.", "bonds_and_near_distances_that_change_most_Å_from_0_to_-1": ["Ga2–Ga4 3.742 → 2.657", "Ga2–P1 2.363 → 2.767", "P4–Ga4 2.358 → 2.524", "Ga2–O1 1.990 → 2.080", "Ga3–O1 1.991 → 1.907", "Ga1–O1 1.989 → 1.908"], "columns": "atom | place at x = 0, in Å from the defect's middle | move to x = 1, in Å | moments at x = 0 and 1, in μB | Bader charges likewise", "nearest_atoms": ["O1 | 0.00 0.00 0.00 | -0.04 -0.39 0.03 | 0.07 0.00 | -1.33 -1.33", "Ga1 | 0.95 -0.95 1.46 | 0.01 -0.18 0.01 | 0.03 0.00 | 1.19 1.22", "Ga2 | 0.95 1.46 -0.95 | -0.49 0.11 0.49 | 0.04 0.00 | 1.18 0.96", "Ga3 | -1.46 -0.95 -0.96 | -0.01 -0.18 -0.01 | 0.04 0.00 | 1.18 1.22", "Ga4 | -1.69 1.69 1.69 | 0.28 0.16 -0.28 | 0.35 0.00 | 0.74 0.66", "P1 | 2.40 0.29 -2.41 | -0.17 0.11 0.17 | 0.00 0.00 | -0.97 -0.93", "P2 | 2.33 2.96 0.32 | -0.02 0.03 0.01 | 0.01 0.00 | -0.97 -0.96", "P3 | -0.34 3.06 3.06 | 0.02 0.07 0.02 | 0.06 0.00 | -0.97 -0.98", "P4 | -3.06 0.34 3.06 | 0.18 0.08 -0.18 | 0.06 0.00 | -0.96 -0.96", "P5 | -3.06 3.06 0.34 | -0.02 0.07 -0.02 | 0.06 0.00 | -0.97 -0.98"]}, "curves_in_HSE06": {"columns": "x | Q in u½Å | the cell's energy in eV above its own minimum, of O_P(0) | of O_P(-1). Brackets mark a point that the curve leaves out, as one charge's electrons are changing their state there or before it, and a dash one that wasn't obtained.", "points": ["-1.04 | -8.67 | 2.621 | 3.212", "-0.80 | -6.63 | 1.423 | 1.999", "-0.55 | -4.61 | 0.630 | 1.190", "-0.32 | -2.68 | 0.193 | 0.726", "0.00 | 0.00 | 0.000 | 0.435", "0.17 | 1.39 | 0.040 | 0.373", "0.33 | 2.78 | 0.142 | 0.321", "0.50 | 4.17 | 0.288 | 0.249", "0.67 | 5.56 | 0.472 | 0.152", "0.83 | 6.95 | 0.706 | 0.051", "1.00 | 8.33 | 1.009 | 0.000", "1.30 | 10.82 | (1.728) | 0.329", "1.39 | 11.55 | – | 0.626", "1.53 | 12.76 | – | 1.459", "1.66 | 13.81 | – | 2.681"]}, "host_crystal": {"primitive_cell_Å": ["2.7260 -2.7260 0.0000", "-2.7260 0.0000 -2.7260", "2.7260 2.7260 0.0000"], "supercell_matrix": [[-3, -6, -3], [-3, 0, 3], [-3, 0, -3]], "nearest_image_Å": 16.4, "means_over_directions_in_r²SCAN": {"optical_permittivity": 9.38, "static_permittivity": 11.4, "mean_longitudinal_optical_phonon_meV": 49}, "masses_of_one_band_and_valley_in_HSE06": {"electron": {"density_of_states": 0.38, "harmonic_mean": 0.3}, "hole": {"density_of_states": 0.66, "harmonic_mean": 0.23}}}, "notes_on_the_results": {"notes_with_values_in_HSE06_unless_they_name_another_method": ["In HSE06, DD-r²SCAN, HISS and r²SCAN the level stops moving along the line before it reaches the conduction band. An excited state, which an extended curve may follow, or other motions could still take it there, so this doesn't show that electrons are captured slowly.", "In HSE06, DD-r²SCAN, HISS and r²SCAN an atom moves by over 0.6 Å, so one straight vibration describes the change only roughly.", "In this host bonds that should be equal can come out slightly unequal. "]}, "run_times": ["HSE06 relaxation and search for lower electronic states in our DFT code, 3 runs (216 atoms): 40 to 60 s each on one H200.", "HSE06 in our DFT code: both charges' relaxations, the points of both curves, and the searches for lower electronic states (216 atoms): 385 s on one H200.", "HSE06 relaxation of the perfect supercell, and band edges in the primitive cell, in our DFT code (216 atoms): 17 s on one H100.", "HSE06 electron–phonon couplings with the band edges in our DFT code (216 atoms): 630 s on one H200.", "DD-r²SCAN in our DFT code: both charges' relaxations, the points of both curves, and the searches for lower electronic states (216 atoms): 584 s on one H100.", "DD-r²SCAN relaxation of the perfect supercell, and band edges in the primitive cell, in our DFT code (216 atoms): 19 s on one H200.", "HISS in our DFT code: both charges' relaxations, the points of both curves, and the searches for lower electronic states (216 atoms): 517 s on one H200.", "HISS relaxation of the perfect supercell, and band edges in the primitive cell, in our DFT code (216 atoms): 28 s on one H200.", "r²SCAN in our DFT code: both charges' relaxations, the points of both curves, and the searches for lower electronic states (216 atoms): 1,739 s on 32 vCPUs (AMD EPYC).", "r²SCAN relaxation of the perfect supercell, and band edges in the primitive cell, in our DFT code (216 atoms): 44 s on 32 vCPUs (AMD EPYC)."]}